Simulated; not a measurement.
{"material": "amorphous SiO₂/largely crystalline HfO₂ with an oxide layer of 75% Y and 25% Mo", "family": "dipole layers between amorphous silica and largely crystalline hafnia", "design": {"dopant": "Y", "codopant": "Mo", "share": 25}, "added_cations_1e14_per_cm2": {"Mo": 1.81, "Y": 5.44}, "method": "Learned potentials made this structure. NEP89 quenched the two films, and PET-MAD relaxed them, and then, with every mass set to 25 u, melted the middle of the stack at 5000 K, held it at 3200 K for 4.5 ps, cooled it to 1400 K in 9 ps and then to 100 K, and relaxed it. r²SCAN at 500 eV (PAW, Γ point, dipole correction) then relaxed it for up to 12 steps, towards 0.12 eV/Å. Atoms tagged 0 stayed where the potentials put them, and those tagged 2 moved as one body. The undoped stacks' and crystalline oxides' values were calculated beforehand in the DFT code, with the same PAW files. A threshold shift is the vacuum step of a blank, which is the same stack with a layer of HfO₂, less this stack's.", "check_against_measurements": "This method missed its check: for six elements, differences between mean shifts were 0.32 V off, where 0.25 was allowed and predicting no change gives 0.44. That supports a large change's direction, and not its size. The other quantities are unchecked. No measured shift was compared for Mo. Measured with Y alone, in other stacks: −0.14 V for 0.1 nm of its oxide, and −0.22 V for 0.7 nm (Zheng et al., IEEE Transactions on Electron Devices, 2022).", "limits": "There is no silicon channel, gate metal or fixed charge, and the layer was put at the interface by hand. The potentials have no explicit long-range electrostatics. PET-MAD's energies favour large dipoles more than r²SCAN's do, so it probably exaggerates differences between layers. The slab's free faces can set its gap. The melt's height is fixed by an assumed volume for each oxide, which the added thickness mostly repeats.", "note": "This is one small glass. Its step scatters from glass to glass by 0.6 to 1.2 V, depending on the layer, so only the mean of many is a prediction. A state's shares are as the DFT code divides it among the atoms, and another division would give other shares.", "zero_of_the_shifts": "The blank only adds HfO₂ to HfO₂, which should shift nothing, yet its vacuum step lies 0.26 ± 0.05 V from that of the stack with no layer, for an unknown cause. So the zero of these shifts is unsure by about that much, and those from the blank were mostly more negative than the measured ones.", "threshold_shift_of_all_cells_V": {"mean": -0.419, "standard_error": 0.08, "cells": 128, "mean_from_the_stack_with_no_layer": -0.154}, "r2SCAN": {"vacuum_step_hafnia_less_silica_eV": -1.144, "slab_gap_eV": 3.295, "highest_filled_state_shares": {"Si": 0.02, "O": 0.95, "Hf": 0.01, "Mo": 0.0, "Y": 0.02}, "lowest_empty_state_shares": {"Si": 0.01, "O": 0.41, "Hf": 0.0, "Mo": 0.55, "Y": 0.03}, "threshold_shift_V": -0.482, "largest_force_left_eV_per_angstrom": 0.523, "dopants": {"Mo": {"effective_coordination_number": 3.87, "oxygen_bond_angstrom": 1.767, "share_of_its_oxygens_on_Si": 0.12, "share_of_its_oxygens_on_Hf": 0.25}, "Y": {"effective_coordination_number": 5.76, "oxygen_bond_angstrom": 2.284, "share_of_its_oxygens_on_Si": 0.23, "share_of_its_oxygens_on_Hf": 0.62}}, "Si_O_Si_bridges": 44, "oxygens_on_one_Si": 8, "O_O_bonds": 0}, "structure_from_the_learned_potentials": {"cell_angstrom": [10.5, 10.5, 30.0], "elements": "Si Si O O Si O O Si O Si Si Si O O O O Si Si O O O O Si O O O O O Si O Si O O O O O Si O Si O Si O O O O O O O O O Si O Si Si Si Si O Si O O O O O Si Si O O O O O O Si O O O O O O Hf O O O O O Hf O O Hf O Hf O O Hf O O O Hf Hf O Hf Hf O O Hf O O O O Hf Hf O Hf Hf Hf O O O O Hf O O O O O O O Hf O Hf Hf O O Hf O O O O Hf Hf Hf O Hf O O O Mo O O O O O O Y O O O Y O O Mo O Y Y O Y O Y", "tags": "10011110111001011101001010100101101010011100011111101000111000010011101011221221211222222111112112122221121222212121111222111111212221212121112211111111111111111111111", "positions_angstrom": [[9.515, 2.749, 10.492], [10.06, 7.42, 6.481], [2.42, 7.739, 7.619], [3.784, 8.038, 9.898], [6.537, 9.898, 15.233], [0.236, 3.26, 9.529], [6.246, 5.282, 10.465], [6.4, 3.985, 7.027], [6.386, 0.392, 11.149], [5.445, 10.274, 12.311], [8.328, 7.825, 14.155], [7.18, 6.887, 6.174], [9.618, 8.591, 7.532], [4.028, 0.634, 12.42], [2.889, 2.609, 8.543], [0.981, 9.447, 10.122], [9.746, 4.093, 13.008], [7.64, 4.996, 9.728], [6.654, 5.325, 6.084], [9.861, 5.456, 12.189], [2.307, 5.9, 5.823], [6.117, 7.909, 5.444], [4.954, 4.838, 11.348], [0.992, 3.598, 7.017], [4.022, 4.143, 10.217], [8.722, 7.001, 5.615], [10.298, 7.919, 11.626], [6.251, 1.048, 8.591], [8.091, 9.01, 7.897], [5.105, 3.838, 12.588], [3.432, 8.661, 8.469], [2.158, 1.171, 10.686], [10.082, 2.793, 12.044], [0.709, 1.144, 8.464], [8.345, 3.836, 10.568], [4.889, 4.062, 7.596], [9.152, 6.778, 11.566], [2.571, 5.163, 8.298], [4.986, 8.916, 6.069], [2.384, 7.971, 12.015], [1.648, 0.234, 9.43], [9.434, 9.034, 14.397], [0.806, 8.001, 5.576], [0.138, 6.085, 7.241], [6.625, 2.439, 6.446], [4.221, 7.695, 14.673], [8.66, 1.401, 10.077], [8.051, 7.385, 12.583], [6.883, 8.435, 14.632], [8.551, 6.344, 10.088], [3.888, 7.729, 11.479], [2.778, 10.134, 8.462], [1.085, 8.854, 11.634], [1.266, 2.675, 8.352], [3.678, 4.028, 8.663], [6.469, 0.862, 6.966], [4.29, 6.232, 11.839], [2.356, 0.907, 12.276], [6.116, 0.233, 13.752], [7.447, 4.266, 8.226], [7.717, 10.283, 6.91], [4.834, 8.659, 7.675], [3.55, 8.438, 5.382], [7.286, 0.531, 9.802], [1.484, 5.181, 7.072], [7.299, 7.582, 7.66], [0.076, 4.162, 14.392], [7.822, 9.544, 9.397], [1.33, 10.17, 12.612], [5.354, 0.035, 6.041], [5.014, 8.755, 12.072], [2.321, 7.546, 6.004], [2.335, 0.849, 20.967], [5.178, 10.134, 16.073], [3.559, 4.339, 24.567], [6.004, 7.834, 24.614], [4.907, 4.034, 20.378], [6.324, 6.082, 22.802], [7.441, 0.834, 23.082], [2.327, 2.573, 18.913], [3.603, 6.079, 22.606], [5.728, 7.305, 17.13], [2.779, 7.758, 20.712], [8.858, 9.581, 22.606], [7.442, 4.333, 23.088], [8.812, 7.834, 24.563], [3.558, 0.835, 24.558], [2.193, 7.831, 23.084], [5.999, 0.829, 24.607], [1.033, 4.248, 19.128], [10.469, 8.022, 16.752], [10.238, 7.929, 20.452], [9.011, 9.602, 20.437], [2.87, 5.317, 18.708], [8.806, 0.836, 24.559], [8.781, 6.528, 14.961], [0.928, 0.95, 19.344], [10.106, 6.082, 24.191], [7.73, 9.474, 18.87], [2.193, 4.333, 23.088], [4.858, 9.58, 24.186], [6.323, 2.584, 22.8], [1.078, 9.582, 22.804], [3.617, 3.715, 17.407], [4.519, 1.833, 18.346], [6.003, 4.329, 24.618], [10.267, 2.564, 18.905], [8.852, 2.587, 22.606], [4.855, 6.08, 24.194], [2.189, 0.834, 23.087], [3.602, 2.59, 22.608], [9.161, 6.179, 20.444], [7.444, 7.831, 23.088], [3.749, 2.414, 20.448], [1.074, 6.081, 22.797], [10.151, 4.392, 20.644], [3.614, 5.356, 16.013], [7.675, 7.846, 20.906], [6.517, 4.551, 19.202], [8.81, 4.339, 24.564], [3.606, 9.579, 22.602], [1.072, 2.582, 22.797], [6.485, 2.493, 15.374], [5.442, 6.418, 19.855], [1.12, 0.423, 16.309], [0.089, 5.997, 18.646], [8.903, 2.636, 20.486], [9.374, 1.775, 15.379], [10.105, 9.581, 24.193], [3.673, 5.844, 20.481], [0.754, 7.83, 24.614], [0.749, 0.834, 24.616], [4.855, 2.582, 24.193], [2.35, 4.257, 20.961], [0.753, 4.33, 24.614], [7.688, 4.416, 20.984], [3.562, 7.833, 24.556], [3.673, 9.683, 20.488], [10.104, 2.582, 24.191], [6.576, 7.823, 18.957], [2.928, 8.058, 17.1], [9.839, 9.82, 16.175], [6.329, 9.58, 22.794], [8.852, 6.084, 22.606], [3.385, 2.344, 15.878], [4.154, 7.059, 16.234], [10.163, 0.842, 20.834], [7.457, 2.733, 19.039], [1.264, 4.04, 16.971], [2.428, 9.993, 18.883], [7.863, 6.12, 18.85], [8.194, 3.784, 13.578], [6.372, 0.766, 19.052], [5.452, 4.315, 17.583], [8.487, 4.189, 16.534], [10.265, 9.958, 18.623], [10.177, 5.779, 16.328], [7.689, 0.821, 20.906], [4.908, 0.821, 20.756], [8.138, 3.048, 15.265], [2.283, 2.064, 13.386], [3.388, 0.235, 17.002], [1.154, 2.476, 15.36], [7.803, 10.329, 16.157], [1.095, 8.058, 18.635], [5.102, 9.224, 19.2], [4.612, 2.335, 13.963]]}, "structure_after_r2SCAN": {"cell_angstrom": [10.5, 10.5, 30.0], "elements": "Si Si O O Si O O Si O Si Si Si O O O O Si Si O O O O Si O O O O O Si O Si O O O O O Si O Si O Si O O O O O O O O O Si O Si Si Si Si O Si O O O O O Si Si O O O O O O Si O O O O O O Hf O O O O O Hf O O Hf O Hf O O Hf O O O Hf Hf O Hf Hf O O Hf O O O O Hf Hf O Hf Hf Hf O O O O Hf O O O O O O O Hf O Hf Hf O O Hf O O O O Hf Hf Hf O Hf O O O Mo O O O O O O Y O O O Y O O Mo O Y Y O Y O Y", "tags": "10011110111001011101001010100101101010011100011111101000111000010011101011221221211222222111112112122221121222212121111222111111212221212121112211111111111111111111111", "positions_angstrom": [[9.457, 2.684, 10.41], [10.06, 7.42, 6.481], [2.42, 7.739, 7.619], [3.751, 8.031, 9.882], [6.395, 9.447, 15.21], [0.182, 3.249, 9.479], [6.255, 5.33, 10.409], [6.4, 3.985, 7.027], [6.296, 0.351, 11.171], [5.385, 10.233, 12.381], [8.054, 7.328, 14.11], [7.18, 6.887, 6.174], [9.618, 8.591, 7.532], [4.002, 0.665, 12.58], [2.889, 2.609, 8.543], [0.898, 9.432, 10.096], [9.634, 3.945, 12.88], [7.644, 4.975, 9.705], [6.654, 5.325, 6.084], [9.891, 5.36, 12.16], [2.307, 5.9, 5.823], [6.117, 7.909, 5.444], [4.974, 4.876, 11.293], [0.992, 3.598, 7.017], [4.045, 4.128, 10.198], [8.722, 7.001, 5.615], [10.17, 7.902, 11.633], [6.251, 1.048, 8.591], [8.091, 9.01, 7.897], [5.116, 3.908, 12.543], [3.432, 8.661, 8.469], [2.222, 1.074, 10.646], [10.043, 2.664, 11.935], [0.709, 1.144, 8.464], [8.292, 3.776, 10.539], [4.889, 4.062, 7.596], [9.132, 6.664, 11.533], [2.571, 5.163, 8.298], [4.986, 8.916, 6.069], [2.256, 7.876, 11.932], [1.62, 0.194, 9.407], [9.194, 8.471, 14.382], [0.806, 8.001, 5.576], [0.138, 6.085, 7.241], [6.625, 2.439, 6.446], [3.9, 7.001, 14.479], [8.604, 1.338, 10.031], [7.897, 7.074, 12.486], [6.651, 7.93, 14.687], [8.624, 6.265, 10.019], [3.789, 7.706, 11.456], [2.778, 10.134, 8.462], [0.983, 8.806, 11.599], [1.266, 2.675, 8.352], [3.678, 4.028, 8.663], [6.469, 0.862, 6.966], [4.241, 6.225, 11.766], [2.344, 0.848, 12.236], [6.176, -0.214, 13.788], [7.447, 4.266, 8.226], [7.717, 10.283, 6.91], [4.834, 8.659, 7.675], [3.55, 8.438, 5.382], [7.215, 0.482, 9.828], [1.484, 5.181, 7.072], [7.299, 7.582, 7.66], [-0.095, 3.834, 14.287], [7.762, 9.505, 9.398], [1.309, 10.111, 12.592], [5.354, 0.035, 6.041], [4.832, 8.76, 12.09], [2.321, 7.546, 6.004], [1.891, -0.044, 20.628], [5.086, 9.599, 16.157], [3.056, 3.439, 24.228], [5.502, 6.933, 24.276], [4.422, 3.161, 20.02], [5.821, 5.182, 22.464], [6.938, -0.066, 22.744], [1.9, 1.738, 18.644], [3.1, 5.178, 22.267], [5.358, 6.377, 16.799], [2.336, 6.891, 20.366], [8.355, 8.681, 22.267], [6.939, 3.433, 22.75], [8.309, 6.934, 24.224], [3.055, -0.066, 24.219], [1.69, 6.931, 22.745], [5.496, -0.071, 24.268], [0.568, 3.389, 18.886], [10.282, 7.256, 16.562], [9.791, 7.057, 20.208], [8.57, 8.732, 20.128], [2.41, 4.534, 18.404], [8.303, -0.064, 24.22], [8.411, 5.963, 14.844], [0.524, 0.102, 18.998], [9.603, 5.181, 23.853], [7.358, 8.541, 18.503], [1.69, 3.433, 22.75], [4.355, 8.679, 23.847], [5.82, 1.684, 22.461], [0.575, 8.682, 22.466], [3.152, 2.894, 17.209], [4.087, 1.022, 18.068], [5.5, 3.428, 24.279], [9.832, 1.702, 18.59], [8.349, 1.687, 22.267], [4.352, 5.18, 23.855], [1.686, -0.067, 22.748], [3.1, 1.689, 22.269], [8.711, 5.307, 20.14], [6.941, 6.931, 22.749], [3.337, 1.506, 20.153], [0.571, 5.181, 22.458], [9.657, 3.494, 20.361], [3.323, 4.357, 15.474], [7.21, 6.959, 20.575], [6.083, 3.666, 18.878], [8.307, 3.439, 24.225], [3.103, 8.679, 22.263], [0.57, 1.682, 22.458], [6.111, 2.205, 14.912], [5.017, 5.529, 19.539], [0.674, -0.145, 16.265], [-0.34, 5.16, 18.443], [8.433, 1.728, 20.146], [8.968, 1.368, 14.777], [9.602, 8.681, 23.854], [3.253, 4.969, 20.166], [0.252, 6.929, 24.275], [0.246, -0.067, 24.277], [4.352, 1.682, 23.854], [1.87, 3.413, 20.636], [0.25, 3.429, 24.275], [7.19, 3.499, 20.659], [3.059, 6.932, 24.218], [3.274, 8.812, 20.151], [9.601, 1.682, 23.852], [6.17, 6.921, 18.644], [2.578, 6.976, 16.858], [9.57, 9.106, 16.221], [5.826, 8.68, 22.456], [8.349, 5.184, 22.267], [2.934, 1.576, 15.673], [3.806, 6.12, 15.923], [9.726, -0.021, 20.489], [7.005, 1.843, 18.687], [0.885, 3.252, 16.749], [2.076, 9.155, 18.517], [7.438, 5.218, 18.538], [8.036, 3.644, 13.293], [5.978, -0.148, 18.565], [4.993, 3.511, 17.266], [8.185, 3.545, 16.286], [9.88, 9.055, 18.376], [9.868, 5.127, 16.118], [7.229, -0.09, 20.534], [4.496, -0.071, 20.392], [7.8, 2.669, 14.834], [2.061, 2.104, 13.187], [3.057, -0.434, 16.69], [0.723, 1.87, 15.085], [7.648, 9.912, 16.151], [0.779, 7.146, 18.487], [4.714, 8.302, 18.913], [4.137, 2.736, 13.958]]}, "run_times": ["melt and quench of 2 cells with the learned potential PET-MAD, 64 runs (167 atoms): 3,238 to 5,527 s each on 4 vCPUs (AMD EPYC, Intel Xeon).", "r²SCAN relaxation, 128 runs (167 atoms): 131 to 953 s each on 16 vCPUs (AMD EPYC, Intel Xeon).", "HSE06 single point, 4 runs (167 atoms): 482 to 805 s each on 16 vCPUs (AMD EPYC, Intel Xeon)."]}